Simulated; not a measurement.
{"material": "amorphous Zn₇₈Ga₁₅In₇ oxide", "family": "amorphous oxide semiconductors", "design": {"base": "Zn", "second": "Ga", "second_percent": 15, "third": "In", "third_percent": 7, "fourth": null, "fourth_percent": 0}, "nominal_atomic_percent": {"Ga": 7.11, "In": 3.32, "O": 52.61, "Zn": 36.97}, "method": "One cell of this glass, which learned potentials quenched from the melt and DFT then relaxed. One cell's values scatter about the glass's. Springs kept the hot anions from pairing. So fast a quench leaves more disorder than a real glass has, and the composition may really crystallise or unmix. VASP then calculated the cells in r²SCAN+rVV10 at one k-point, without spin. A cell counts as relaxed if no force is over 0.15 eV/Å. A learned potential proposes how the ions follow a strain or a field, and directions in which it slides are pinned. That can leave one cell's modulus a fifth too high. The moduli are Voigt's averages, an upper bound. Neighbours are counted within 1.32 times the cation's usual distance to its three nearest anions, and their means are over the cations. The mean bond length averages each kind of bond's median. The formation energy is from the elements' crystals and molecules, whose runs had their own cutoff and k-meshes, with no correction. The electrons' responses are plain r²SCAN's. ε∞ is from our DFT code, by perturbation theory on a 3×3×3 mesh, with the cells as VASP had relaxed them. The ions' part of κ is VASP's, with Born charges from a finite field at one k-point. The spectrum is VASP's, of independent electrons on a 3×3×3 mesh, with the empty bands raised by HSE06's shift. Tauc's line is fitted where α is 30,000 to 200,000 per cm, and no gap is given where it ends well below the cells' lowest transitions. The index is at 633 nm, from our DFT code's ε∞, with that spectrum's dispersion.", "check_against_measurements": {"summary": "Against measurements on dense films and bulk glasses of oxides and oxynitrides, this method's mean error, and its root-mean-square error in a change, were: density 1% low and 5% (45 cases); Young's modulus 18% low and 21% (29 cases); index 1% high and 3% (34 cases); dielectric constant κ 3% low and 37% (76 cases); Tauc gap 13% low and 23% (31 cases, and 1 with no value). Over amorphous materials of all sorts, they were 1% high and 2% for 50 bond lengths, and 1% high and 13% for 53 coordination numbers. No formation energy or thermal conductivity was compared. Those cases had ε∞ from VASP's finite field at one k-point, so the index and κ with our DFT code's ε∞ haven't been compared with measurements.", "properties": {"density": {"bar": "met", "least_change_taken_as_resolved": "12%"}, "Young's modulus": {"bar": "missed, with an error in a change of 21% (23% among films), against a bar of 11% and 64% for predicting no change", "least_change_taken_as_resolved": "26%"}, "refractive index": {"bar": "missed, with an error in a change of 4.1% among films, against a bar of 3.5% and 19% for predicting no change", "least_change_taken_as_resolved": "7%"}, "dielectric constant κ": {"bar": "missed, with an error in a change of 37% (45% among films), against a bar of 15% and 90% for predicting no change", "least_change_taken_as_resolved": "57%"}, "mean bond length": {"bar": "missed, with an error in a change of 2.7% among films, against a bar of 2% and 22% for predicting no change", "least_change_taken_as_resolved": "4%"}, "mean coordination number": {"bar": "missed, with an error in a change of 13% (15% among films), against a bar of 10% and 69% for predicting no change", "least_change_taken_as_resolved": "17%"}}}, "atoms_in_the_cell": {"Ga": 7, "In": 3, "O": 51, "Zn": 36}, "density_g_per_cm3": 5.511, "youngs_modulus_gpa": 86.358, "mean_coordination": 4.065, "mean_bond_length_angstrom": 1.969, "formation_energy_ev_per_atom": -1.629, "static_dielectric_constant": 12.037, "refractive_index": 2.099, "bulk_modulus_gpa": 85.51, "shear_modulus_gpa": 32.424, "electronic_dielectric_constant": 4.131, "hse06_gap_between_levels_at_gamma_ev": 2.459, "failures": [], "structure_from_the_learned_potential": {"cubic_cell_side_angstrom": 10.684, "positions_angstrom": {"Ga": [[2.557, 6.26, 3.661], [3.64, 0.77, 5.223], [6.714, 9.756, 9.933], [4.802, 8.35, 3.453], [3.07, 8.518, 6.057], [6.48, 4.188, 1.987], [0.151, 8.304, 7.301]], "In": [[4.518, 0.494, 1.899], [1.57, 5.85, 9.614], [7.283, 4.278, 5.568]], "O": [[0.027, 10.239, 3.085], [8.074, 3.327, 1.513], [3.76, 2.728, 5.994], [6.209, 3.67, 3.785], [5.014, 6.153, 9.82], [1.589, 9.362, 6.762], [6.754, 8.773, 5.679], [4.713, 1.371, 3.819], [0.874, 2.058, 7.234], [3.74, 9.473, 4.612], [0.191, 4.202, 9.406], [0.488, 6.54, 7.813], [8.189, 5.009, 9.626], [3.523, 7.302, 2.409], [5.929, 5.341, 6.678], [8.771, 4.152, 7.043], [2.566, 1.913, 1.838], [6.739, 5.96, 1.623], [5.679, 9.453, 2.312], [5.619, 6.861, 4.094], [2.901, 4.767, 8.153], [8.553, 8.299, 3.296], [10.125, 2.57, 4.371], [9.895, 9.148, 8.618], [0.329, 1.023, 10.388], [7.017, 2.101, 6.024], [4.862, 3.905, 1.168], [0.722, 4.606, 5.593], [8.088, 10.397, 0.39], [8.862, 1.777, 8.758], [7.423, 8.044, 9.924], [3.273, 1.823, 9.386], [10.067, 7.829, 5.649], [8.567, 5.282, 4.166], [2.464, 7.73, 9.827], [5.792, 1.25, 0.497], [4.469, 8.118, 7.199], [6.803, 10.64, 8.295], [9.437, 0.033, 5.887], [5.761, 3.201, 8.646], [0.022, 4.184, 1.809], [2.746, 6.81, 5.408], [10.387, 6.608, 0.017], [7.841, 0.773, 3.035], [2.752, 10.147, 1.392], [1.89, 1.114, 4.708], [2.738, 4.396, 3.572], [0.758, 6.764, 3.38], [4.359, 0.353, 6.91], [4.859, 9.5, 9.927], [2.289, 5.385, 0.865]], "Zn": [[4.859, 2.726, 10.321], [5.357, 2.157, 7.068], [0.079, 2.337, 9.041], [7.645, 9.62, 2.258], [9.325, 3.753, 3.074], [9.539, 0.762, 3.999], [7.409, 6.735, 3.267], [7.646, 1.487, 1.133], [5.804, 9.682, 6.978], [1.608, 0.459, 2.772], [0.711, 0.379, 6.206], [5.822, 7.092, 6.01], [2.113, 0.989, 0.125], [10.207, 3.148, 6.292], [6.894, 6.271, 10.38], [9.293, 7.899, 9.952], [1.966, 5.568, 6.676], [7.708, 3.337, 8.695], [4.261, 7.807, 9.11], [9.541, 0.049, 9.739], [4.892, 4.973, 8.251], [4.176, 0.219, 8.892], [1.446, 3.085, 4.511], [8.195, 0.828, 7.185], [1.995, 3.686, 1.701], [10.222, 6.005, 4.951], [4.319, 3.464, 4.204], [2.817, 8.367, 0.844], [6.623, 1.606, 4.194], [9.657, 5.352, 8.295], [9.525, 4.401, 0.248], [2.63, 2.84, 7.713], [4.224, 5.741, 0.9], [10.52, 8.463, 3.541], [0.463, 6.099, 1.64], [8.541, 8.987, 5.319]]}}, "structure_relaxed_by_dft": {"cubic_cell_side_angstrom": 10.644, "positions_angstrom": {"Ga": [[2.575, 6.233, 3.648], [3.625, 0.769, 5.184], [6.65, 9.766, 9.924], [4.802, 8.317, 3.431], [3.071, 8.5, 6.041], [6.466, 4.173, 1.971], [0.148, 8.28, 7.28]], "In": [[4.507, 0.483, 1.865], [1.564, 5.826, 9.569], [7.253, 4.26, 5.551]], "O": [[0.021, 10.187, 3.06], [8.06, 3.324, 1.473], [3.76, 2.724, 5.953], [6.207, 3.652, 3.771], [4.969, 6.117, 9.805], [1.593, 9.34, 6.754], [6.685, 8.778, 5.597], [4.707, 1.362, 3.778], [0.87, 2.023, 7.243], [3.715, 9.442, 4.567], [0.187, 4.197, 9.375], [0.483, 6.511, 7.778], [8.147, 5.012, 9.582], [3.528, 7.267, 2.372], [5.956, 5.345, 6.695], [8.731, 4.117, 7.018], [2.587, 1.91, 1.84], [6.71, 5.953, 1.606], [5.681, 9.413, 2.278], [5.585, 6.795, 4.074], [2.89, 4.746, 8.132], [8.541, 8.255, 3.285], [10.079, 2.557, 4.369], [9.818, 9.122, 8.577], [0.288, 1.052, 10.456], [6.997, 2.086, 6.002], [4.834, 3.872, 1.181], [0.726, 4.566, 5.589], [8.083, 10.328, 0.395], [8.831, 1.77, 8.759], [7.345, 8.038, 9.801], [3.237, 1.816, 9.35], [10.028, 7.801, 5.622], [8.538, 5.258, 4.155], [2.425, 7.718, 9.748], [5.8, 1.213, 0.457], [4.474, 8.096, 7.187], [6.728, 0.017, 8.279], [9.392, 0.029, 5.872], [5.73, 3.183, 8.614], [0.029, 4.174, 1.81], [2.768, 6.785, 5.399], [10.335, 6.599, 0.035], [7.818, 0.776, 3.002], [2.732, 10.098, 1.393], [1.867, 1.113, 4.684], [2.726, 4.367, 3.548], [0.771, 6.737, 3.391], [4.323, 0.336, 6.875], [4.79, 9.475, 9.927], [2.284, 5.372, 0.847]], "Zn": [[4.828, 2.708, 10.285], [5.341, 2.131, 7.045], [0.092, 2.33, 9.05], [7.649, 9.574, 2.245], [9.285, 3.724, 3.058], [9.502, 0.758, 3.974], [7.394, 6.706, 3.261], [7.655, 1.478, 1.1], [5.802, 9.646, 6.969], [1.61, 0.448, 2.762], [0.702, 0.372, 6.175], [5.794, 7.07, 5.985], [2.099, 0.977, 0.129], [10.174, 3.109, 6.296], [6.853, 6.271, 10.324], [9.217, 7.869, 9.929], [1.969, 5.545, 6.645], [7.673, 3.327, 8.675], [4.255, 7.774, 9.09], [9.534, 0.033, 9.707], [4.871, 4.954, 8.227], [4.132, 0.209, 8.833], [1.437, 3.076, 4.478], [8.17, 0.83, 7.176], [1.986, 3.669, 1.676], [10.196, 5.964, 4.937], [4.307, 3.426, 4.137], [2.799, 8.33, 0.815], [6.609, 1.59, 4.174], [9.605, 5.343, 8.243], [9.485, 4.406, 0.249], [2.619, 2.83, 7.659], [4.221, 5.733, 0.947], [10.506, 8.427, 3.58], [0.478, 6.09, 1.648], [8.489, 8.954, 5.286]]}}, "run_times": ["r²SCAN response to a field in our DFT code, 4 runs (97 to 99 atoms): 24 to 31 s each on one H100."]}